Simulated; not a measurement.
{"formula": "NaBeVS3", "space_group": "Cmcm", "property": "relaxed structure and formation energy", "method": {"name": "r²SCAN", "program": "dft", "known_error": "On compounds other than oxides and halides in our tests, it missed measured formation enthalpies by 0.06 eV per atom and volumes by 1.6% on average. Its competing phases and elements may have used any of our builds. Put on one zero, their energies agreed within 0.13 meV per atom in nine of ten, but about one magnetic run in fifty ended in another state."}, "notes": ["A learned potential took the relaxation's first steps, and DFT finished it. No distortion of lower symmetry was looked for, except any that an order of spins or orbitals brings, so the crystal may be unstable against one.", "The hull is built from a list of measured and predicted phases of these elements, in the same method. Most of those were relaxed by a learned potential and then loosely by DFT, which in a few left the potential's cell as it was.", "In our tests the cohesive energies of 22 transition metals missed by 0.4 eV per atom on average, and a compound carries its elements' errors in proportion.", "A label such as S1 counts that element's sites, in the structure's order.", "The formation energy is relative to bcc Na, hcp Be, bcc V and orthorhombic S₈.", "Our list of phases has no other structure of this formula, so none was compared.", "r²SCAN can choose the wrong magnetic order, or give one to a crystal that really has none."], "caution": "Some of these results are doubtful; see the notes after them.", "values": {"formation_energy_eV_per_atom": -1.234, "energy_above_hull_meV_per_atom": 58, "cohesive_energy_eV_per_atom": 4.3, "band_gap_eV": 0.34, "gap_is_direct": false, "least_direct_gap_eV": 0.44, "density_g_per_cm3": 2.81, "volume_Å3_per_atom": 17.64, "magnetic_order": "antiferromagnetic", "kind_of_order_is_decided_in_this_method": true, "net_moment_μB_per_formula_unit": 0.0, "dimensions_of_bonding": 3, "is_polar": false, "nearest_neighbours_Å": {"Be–S": 2.09, "V–S": 2.43, "Na–S": 2.88}, "neighbours": {"Na": "8 S (2 at 2.88, 4 at 2.97 and 2 at 3.41 Å) and 2 Be at 3.31 Å [1 more S at 4.07 Å]", "Be": "4 S (2 at 2.09 and 2 at 2.15 Å) [BeS₄ tetrahedron]", "V": "6 S (4 at 2.43 and 2 at 2.53 Å) [VS₆ octahedron]", "S1": "2 Be at 2.15 Å (108° apart), 2 V at 2.53 Å and 2 Na at 2.88 Å", "S2": "1 Be at 2.09 Å, 2 V at 2.43 Å and 3 Na (2 at 2.97 and 1 at 3.41 Å)"}, "shortest_distances_of_other_pairs_Å": {"Be–V": 2.99, "Na–Na": 3.48, "Be–Be": 3.48, "V–V": 3.48}, "lowest_mixture_of_other_formulas": [{"formula": "NaVS2", "space_group": "R-3m", "share_of_atoms": 0.667, "formation_energy_eV_per_atom": -1.327, "structure_is_from": "the Materials Project"}, {"formula": "BeS", "space_group": "F-43m", "share_of_atoms": 0.333, "formation_energy_eV_per_atom": -1.222, "structure_is_from": "the Materials Project"}], "energy_above_that_mixture_meV_per_atom": 58}, "structure": {"cell": {"a": 3.482, "b": 12.714, "c": 9.563}, "sites": [["Na", "4c", 0, 0.2542, 0.25], ["Be", "4c", 0, 0.5332, 0.25], ["V", "4a", 0, 0, 0], ["S", "4c", 0, 0.9342, 0.25], ["S", "8f", 0, 0.3766, 0.5676]], "relaxed_in": "r²SCAN", "before_relaxation": {"source": "a calculated one from the Open Quantum Materials Database", "space_group": "Cmcm", "cell": {"a": 3.445, "b": 13.016, "c": 9.385}, "sites": [["Na", "4c", 0, 0.2516, 0.25], ["Be", "4c", 0, 0.5296, 0.25], ["V", "4a", 0, 0, 0], ["S", "4c", 0, 0.9318, 0.25], ["S", "8f", 0, 0.3786, 0.5672]]}}, "notes_on_the_results": {"notes": ["Through its 8 S, Na shares faces with 2 Na, edges with 4 Na, 3 Be and 6 V, and corners with 4 Be and 4 V. Through its 4 S, Be shares edges with 3 Na and 4 V, and corners with 4 Na and 2 Be (Be–S–Be 108°). Through its 6 S, V shares edges with 6 Na, 4 Be and 2 V, and corners with 4 Na and 2 V (V–S–V 141°).", "The band gap is indirect, from a point near k = (0.13, 0, 0.5) to Γ. The least direct gap lies at a point near k = (0.11, 0, 0.5). Here k is in the reciprocal axes of the conventional cell.", "Without a U, the gap in r²SCAN of a compound with moments on an open d shell can be several times too narrow."]}, "run_times": {"relaxation_and_ground_state": ["The learned potential PET-OMat, first guess at the structure, which DFT may not use (12 atoms): 13 s on 4 vCPUs (AMD EPYC).", "r²SCAN single point, 13 runs: from 6 s (12 atoms, 81 k-points, light settings) to 79 s (24 atoms, 40 k-points, spin-polarised, light settings) on 4 vCPUs (Intel Xeon), summing to 6.3 min.", "r²SCAN single point, 5 runs (spin-polarised): from 6 s (24 atoms, 40 k-points, light settings) to 25 s (48 atoms, 36 k-points, light settings) on 16 vCPUs, summing to 82 s.", "r²SCAN relaxation (12 atoms, 180 k-points, spin-polarised, 6 steps): 31 s on 16 vCPUs (Intel Xeon).", "r²SCAN single point with band energies, 3 runs (12 atoms, 180 k-points, spin-polarised): from 14 s (bands at 14 k-points) to 34 s (bands at 195 k-points) on 16 vCPUs (Intel Xeon), summing to 62 s.", "Together these used 73 vCPU-minutes."]}}